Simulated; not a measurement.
{"formula": "Cd4BeSe5", "space_group": "I-4", "property": "self-trapping of a carrier as a small polaron", "of": {"carrier": "electron"}, "method": {"name": "r²SCAN+rVV10 supercell at one k-point, searched from several distortions in PBEsol, with the carrier's self-interaction avoided by taking its energy from an orbital of the distorted, neutral cell and its forces from a run with a twentieth of it", "program": "VASP 6.6.1, with our DFT code for the permittivities", "known_error": "In 34 cases in oxides and halides, of which only three were free holes, it agreed with measurement on whether a carrier traps itself."}, "notes": ["A starting distortion around a single atom was calculated for Cd, and for no other element.", "The remaining notes are on the crystal's structure and ground state.", "The gap in r²SCAN+rVV10 is typically 20 to 30% too narrow, by our tests."], "structure": {"cell": {"a": 9.291, "c": 5.929}, "sites": [["Cd", "8g", 0.1036, 0.2903, 0.4995], ["Be", "2a", 0, 0, 0], ["Se", "2c", 0, 0.5, 0.25], ["Se", "8g", 0.085, 0.8198, 0.7844]], "relaxed_in": "r²SCAN+rVV10", "starting_structure": "a calculated one, made by putting other elements into a structure from the Materials Project or the Crystallography Open Database and relaxing it with the learned potential PET-OMat"}, "values": {"trapping_energy_eV": 0.0}, "ground_state": {"method": "r²SCAN+rVV10", "program": "our DFT code", "energy_above_hull_meV_per_atom": 15, "magnetic_order": "none"}, "notes_on_the_results": {"notes": ["The supercell has 50 atoms, and its images lie 11.0 Å apart. In that cell, at one mean-value k-point, away from Γ, VASP relaxed two starting distortions with PBEsol, in which none bound the electron, and then the likeliest of them with r²SCAN+rVV10. In r²SCAN+rVV10, at that k-point, the undistorted cell's lowest empty orbital is 58% on Se and 38% on Cd, counting only what lies within spheres about the atoms, which would miss much of it if it is s-like.", "No self-trapped electron was found. From the likeliest starting structure it spread too far to count as localised in both functionals, even when the forces that it exerts on the atoms were artificially increased. So the trapping energy is given as 0. A large polaron, wider than the cell, isn't ruled out."]}, "run_times": {"this_property": ["Our DFT code, r²SCAN single point, 2 runs (10 atoms): 8 s (32 k-points) and 23 s (160 k-points) on 4 vCPUs (AMD EPYC).", "Our DFT code, r²SCAN single point with band energies, 2 runs (10 atoms, 32 k-points): 9 s (bands at 3 k-points) and 19 s (bands at 42 k-points) on 4 vCPUs (AMD EPYC).", "Our DFT code, r²SCAN DFPT Γ-point phonons, permittivity and Born charges with their ground state (10 atoms, 81 k-points, 192-point k-mesh for the density and further k-points of its own for the field's response): 1.8 min on 16 vCPUs (AMD EPYC)."]}}